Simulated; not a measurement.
{"formula": "BiTi8O7", "space_group": "Cmmm", "property": "barrier to an atom's migration", "of": {"atom": "O", "mechanism": "vacancy", "path": "the easiest"}, "method": {"name": "r²SCAN in a supercell, on paths from nudged elastic bands in the learned potential PET-OMat", "program": "The DFT code, with UPET 0.3.1 and ASE 3.30 for the paths"}, "notes": ["Those differ slightly, which adds to the error of any difference between the runs, and can by itself fail a check.", "The barrier is the least energy, above the lowest form of one isolated vacancy, at which the hops that were found join into an endless path. The energy to make the vacancy, its binding to other defects, and zero-point motion are left out.", "The supercell has 128 atoms and repeats every 9.9 Å, with the crystal's lattice held. The vacancy is neutral, since the crystal comes out as a metal. If the real one has a gap, its vacancy may be charged, and have another barrier.", "The potential's own figures and the size corrections come from structures that the learned potential PET-OMat relaxed and DFT didn't. The potential was trained on PBE.", "Each energy has its own size correction, for the strain between the defect and its periodic copies, which the potential finds in a cell of 256 atoms.", "PET-OMat takes no spins as input, and learned mostly from parallel ones.", "An element's sites are numbered in the order in which the structure lists them.", "The search follows a limited number of forms and hops, and can miss a lower path.", "Fixed settings of the search for hops, unless a run says otherwise: BFGS relaxes the defect's forms to 0.015 eV/Å or for 150 steps, whichever comes first. Each hop is first relaxed halfway along, in up to 5 of the roomiest ways past the atoms in between. Only hops that may bear on a barrier, and a few more, get a band, by one of those ways. Another way gets one only if its middle lies below that band's top, so a lower way can be missed. A band starts with 5 to 9 images between its ends, and has springs of 1 eV/Å² and the improved tangent. FIRE moves it to 0.3 eV/Å or for 25 steps, and then, with its top image climbing and looser limits for the others, to 0.04 eV/Å or for 80 steps. A band that passes a resting place is split there. A top image that hasn't settled is then moved on its own, by BFGS. A hop is given up if its ends relax to other places, if over 0.12 eV/Å is left on its top image, or if an atom jumps over 2.2 Å between images. In a larger cell BFGS relaxes each form and saddle to 0.01 eV/Å or for 110 steps, with a saddle kept from moving along its band. Any band still running 120 minutes into the search is stopped, and so is any relaxation at 180 minutes.", "Fixed settings of DFT's correction of a hop: it takes up to 10 quasi-Newton steps, which start from the potential's force constants and move no atom over 0.2 Å. They end once the next is predicted to change the energy by under 0.02 eV, or 0.06 after the last that is allowed, and that change is added. A saddle whose first forces reach 0.15 eV/Å (rms) is also tested by a step off it, if any step is left.", "The values leave out spin–orbit coupling.", "The remaining notes are on the crystal's structure and ground state.", "Without a U, r²SCAN can turn an insulating oxide or halide with moments into a metal."], "caution": "The crystal's structure or ground state is in some doubt; see the notes after the results.", "values": {"barrier_eV": 1.59, "path_crosses_the_crystal": "along c", "hops_calculated_in_DFT": [{"between": "O3 and O3", "length_Å": 3.02, "direction": "along c", "saddle_above_the_lowest_form_eV": 1.59}, {"between": "O3 and O1", "length_Å": 2.89, "saddle_above_the_lowest_form_eV": 1.8}], "neighbours_of_the_moving_atom": {"at_the_limiting_saddle": "3 Ti at 1.88 to 2.13 Å and 2 O at 2.47 to 2.60 Å", "nearest_other_atom_there": "Ti at 2.49 Å", "nearest_Ti_there_had_they_not_moved": "1.83 to 2.31 Å", "nearest_Ti_when_it_is_on_its_lattice_site": "4 at 1.98 to 2.04 Å"}, "size_correction_in_the_barrier_eV": 0.0, "by_the_learned_potential_alone": {"barrier_eV": 1.62, "energies_along_the_limiting_hop_without_size_correction_eV": [0.21, 0.59, 1.25, 1.62, 1.39, 1.62, 1.31, 0.63, 0.21], "limiting_hop_bows_by_Å": 0.6}}, "structure": {"cell": {"a": 7.791, "b": 16.871, "c": 3.021}, "sites": [["Bi", "2a", 0, 0, 0], ["Ti", "4h", 0.328, 0, 0.5], ["Ti", "4j", 0, 0.2957, 0.5], ["Ti", "8p", 0.184, 0.1713, 0], ["O", "2b", 0.5, 0, 0], ["O", "4j", 0, 0.1778, 0.5], ["O", "8q", 0.1777, 0.3795, 0.5]], "relaxed_in": "r²SCAN", "starting_structure": "a calculated one from the Materials Project"}, "ground_state": {"method": "r²SCAN", "program": "dft", "energy_above_hull_meV_per_atom": 28, "magnetic_order": "ferromagnetic", "kind_of_order_is_decided_in_this_method": false}, "notes_on_the_results": {"notes": ["As the potential relaxes it, without DFT, the vacancy is lowest at O2. It is 0.18 eV higher at O3 and 0.21 eV higher at O1.", "In the potential, and before any correction for the cell's size, the limiting hop has a resting place on the way, 0.24 eV below the saddle.", "The supercell's net moment is 7.3 μB with the vacancy at rest, and 3.8 at the saddle. Each was started from one pattern of spins, and other states of the spins or orbitals, which weren't searched, could shift the barrier.", "On the potential's vacancy and saddle, r²SCAN found forces of 0.11 eV/Å (rms). Relaxing them in r²SCAN moved atoms by up to 0.07 Å. That took 1 step for the vacancy and 2 steps for the saddle.", "Of 13 candidate hops, the potential has a finished band for 8. With no correction for the cell's size, it has the limiting hop's top at 1.62 eV. The lowest hops that this calculation left to the potential are one from O2 to O2, of 3.02 Å along c, with its top at 2.30 eV; one from O3 to O3, of 2.77 Å along a, at 2.42 eV; one from O2 to O3, of 2.69 Å in the ab plane, at 2.74 eV. Those with no finished band include one from O2 to O3, of 3.67 Å along ⟨110⟩, whose roughly relaxed middle lies at 0.88 eV.", "By the potential alone, on structures that it relaxed and with its size corrections, joining hops into one network in the ac plane takes 1.1 eV more than its own easiest path.", "No barrier is given for all three directions, since the search in the learned potential failed to reach the saddle of a hop that may decide the barrier.", "In the supercell the potential has 1.62 eV for the saddle that limits its own easiest path, and on the same structures, with no atom moved, a second potential, MACE-MPA-0, has 0.96 eV.", "The remaining notes are on the crystal's structure and ground state.", "The magnetic order is undecided, since the lowest states are too close to rank with confidence. DFT often gives a metal weak moments that the real one lacks, so this one's may not be real."]}, "run_times": {"this_property": ["The learned potential PET-OMat, relaxations and nudged elastic bands for a vacancy's hops, then single points of the smaller cell in MACE-MPA-0 (127 atoms, at least 8 paths, minima and saddles relaxed again with 255 atoms): 37 min on 16 vCPUs (AMD EPYC).", "The learned potential PET-OMat, finite-difference Hessian to precondition DFT's steps, 3 runs (127 atoms): 1.9 to 2.6 min each on 4 vCPUs (AMD EPYC), summing to 7.1 min.", "r²SCAN single point, 2 runs (127 atoms, 48 k-points, spin-polarised): 1.7 to 2.1 h each on 16 vCPUs (AMD EPYC).", "r²SCAN single point, 5 runs (127 atoms, 48 k-points, spin-polarised): 16 to 26 min each on 32 vCPUs (AMD EPYC), summing to 1.7 h.", "Together these used 126 vCPU-hours."]}}